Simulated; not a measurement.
{"formula": "Er5Si4", "space_group": "P2_1/c", "property": "relaxed structure and formation energy", "method": {"name": "r²SCAN", "program": "our DFT code", "known_error": "On compounds of trivalent lanthanides with 4f in the core in our tests, it missed measured volumes by 1.5% and five formation enthalpies by 0.1 eV per atom on average. Its competing phases and elements may have used any of our builds. Put on one zero, their energies agreed within 0.13 meV per atom in nine of ten, but about one magnetic run in fifty ended in another state."}, "notes": ["A learned potential took the relaxation's first steps, and DFT finished it. No distortion of lower symmetry was looked for, except any that an order of spins or orbitals brings, so the crystal may be unstable against one.", "The hull is built from a list of measured and predicted phases of these elements, in the same method. Most of those were relaxed by a learned potential and then loosely by DFT, which in a few left the potential's cell as it was.", "The states at the Fermi level are averaged over about 0.1 eV.", "A label such as Er1 counts that element's sites, in the structure's order.", "Er is calculated as trivalent, with its 4f electrons held in the core, so their moment and levels are left out. Its PAW file is pslibrary's, regenerated with an added f projector that was set by agreement with VASP."], "caution": "Some of these results are doubtful; see the notes after them.", "values": {"formation_energy_eV_per_atom": -0.824, "energy_above_hull_meV_per_atom": 18, "band_gap_eV": 0.0, "states_at_fermi_level_per_eV_per_atom": 0.44, "unenhanced_sommerfeld_coefficient_mJ_per_K2_per_mol_of_atoms": 1.04, "density_g_per_cm3": 7.8, "volume_Å3_per_atom": 22.45, "magnetic_order_without_4f_moments": "ferromagnetic", "kind_of_order_is_decided_in_this_method": false, "net_moment_without_4f_moments_μB_per_formula_unit": 0.32, "dimensions_of_bonding": 3, "is_polar": false, "nearest_neighbours_Å": {"Si–Si": 2.44, "Er–Si": 2.81}, "neighbours": {"Er1": "7 Si at 2.92 to 3.49 Å and 3 Er (1 at 3.40 and 2 at 3.46 Å)", "Er2": "6 Si at 2.81 to 2.99 Å and 3 Er (1 at 3.32, 1 at 3.38 and 1 at 3.46 Å)", "Er3": "6 Si at 2.89 to 3.13 Å and 8 Er at 3.32 to 3.53 Å", "Er4": "6 Si at 2.81 to 2.98 Å and 10 Er at 3.35 to 4.00 Å", "Er5": "7 Si (6 at 2.97 to 3.10 and 1 at 3.76 Å) and 9 Er at 3.49 to 4.00 Å", "Si1": "8 Er at 2.81 to 3.49 Å and 1 Si at 3.46 Å", "Si2 and Si3": "1 Si at 2.56 Å and 8 Er at 2.86 to 3.15 Å", "Si4": "1 Si at 2.44 Å and 8 Er (7 at 2.81 to 3.10 and 1 at 3.76 Å)"}, "lowest_mixture_of_other_formulas": [{"formula": "ErSi", "space_group": "Pnma", "share_of_atoms": 0.556, "formation_energy_eV_per_atom": -0.891, "structure_is_from": "the Materials Project"}, {"formula": "Er5Si3", "space_group": "P6_3/mcm", "share_of_atoms": 0.444, "formation_energy_eV_per_atom": -0.78, "structure_is_from": "the Materials Project"}], "energy_above_that_mixture_meV_per_atom": 18}, "measured": ["Measured at an unlisted temperature: a = 14.375 Å, b = 7.557 Å, c = 7.346 Å and β = 92.99° (Pecharsky et al., Physical Review Letters 91, 207205, 2003; COD 1533997). The relaxed volume is 1.4% larger. In the measured cell, the relaxed fractional coordinates put every atom within 0.08 Å of its measured place.", "Measured on Er5Si4 (Pnma): density 7.983 g/cm³ (X-ray).", "Measured: volume 22.14 Å³/atom (diffraction)."], "structure": {"cell": {"a": 14.428, "b": 7.573, "c": 7.414, "beta": 94.03}, "sites": [["Er", "4e", 0.1011, 0.1802, 0.4902], ["Er", "4e", 0.1193, 0.6641, 0.6397], ["Er", "4e", 0.2459, 0.0034, 0.8234], ["Er", "4e", 0.3778, 0.678, 0.6721], ["Er", "4e", 0.3988, 0.1835, 0.5216], ["Si", "4e", 0.0428, 0.5331, 0.2901], ["Si", "4e", 0.2518, 0.6092, 0.9517], ["Si", "4e", 0.2521, 0.1303, 0.2084], ["Si", "4e", 0.4588, 0.5276, 0.3536]], "relaxed_in": "r²SCAN", "before_relaxation": {"source": "a measured one from the Crystallography Open Database", "space_group": "P2_1/c", "cell": {"a": 14.375, "b": 7.557, "c": 7.346, "beta": 92.99}, "sites": [["Er", "4e", 0.0976, 0.1803, 0.4965], ["Er", "4e", 0.1208, 0.6665, 0.6465], ["Er", "4e", 0.2466, 0.0062, 0.826], ["Er", "4e", 0.3776, 0.6784, 0.671], ["Er", "4e", 0.4017, 0.1809, 0.5178], ["Si", "4e", 0.0416, 0.5365, 0.2998], ["Si", "4e", 0.2511, 0.6087, 0.9543], ["Si", "4e", 0.2519, 0.1316, 0.209], ["Si", "4e", 0.4601, 0.5287, 0.3485]]}}, "notes_on_the_results": {"notes": ["Its only moments lie outside the 4f shells of Er. The real crystal's order would be set by the 4f moments, which are left out.", "The formation energy is relative to hcp Er (with weak ferromagnetic 5d moments in r²SCAN; another order or stacking of that metal may lie slightly lower) and diamond Si.", "Another structure of this formula, one built by analogy with a form of Ce₅Si₄, in space group P4_12_12, lies 1 meV per atom below the crystal, which counts as a tie, and has nearly the same volume.", "The relaxed crystal is itself among the listed phases, one from the Materials Project, and the Materials Project or the COD lists a sample in its space group.", "Formation energies here have false steps from one lanthanide to the next. The energy above the hull mostly cancels these steps. These calculations overstate the lanthanides' contraction.", "The magnetic order is undecided, since the lowest states are too close to rank with confidence. DFT often gives a metal weak moments, outside its 4f shells, that the real one lacks, so this one's may not be real. In the real crystal, ordered 4f spins can induce such weak moments, and set their order."]}, "run_times": {"relaxation_and_ground_state": ["The learned potential PET-OMat, first guess at the structure, which DFT may not use (36 atoms): 11 s on 4 vCPUs (AMD EPYC).", "Our DFT code, r²SCAN single point, 14 runs: from 13 s (36 atoms, 48 k-points, light settings) to 2.9 min (72 atoms, 24 k-points, spin-polarised, light settings) on 16 vCPUs (AMD EPYC), summing to 20 min.", "Our DFT code, r²SCAN relaxation, 2 runs (36 atoms, 48 k-points): 34 s (5 steps) and 2.8 min (spin-polarised, 6 steps) on 16 vCPUs (AMD EPYC).", "Our DFT code, r²SCAN single point with band energies (36 atoms, 120 k-points, bands at 114 k-points, spin-polarised): 4.1 min on 16 vCPUs (AMD EPYC).", "Together these used 7.3 vCPU-hours."]}}